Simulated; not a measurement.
{"formula": "BaSi2P2", "space_group": "P4_2mc", "property": "point defect", "of": {"defect": "Ba vacancy", "site": ["Ba", "2a", 0, 0, 0]}, "method": {"name": "HSE06 supercell at one k-point, with the atoms held where r²SCAN left them after a search in PBEsol, and corrected for its size", "program": "VASP 6.6.1, with our DFT code for the band gap and the permittivities, and pydefect 0.10.1 for the correction"}, "notes": ["Charges from +2 to −2 were calculated, in a supercell of 60 atoms whose images lie 10.6 Å apart. There, at one mean-value k-point, away from Γ, VASP relaxed nine defect structures with PBEsol, and then, with r²SCAN, the best at each charge that the defect held. A relaxation stops, often at its first step in the second functional, once it is predicted to gain under 4 meV more in the first or 8 meV in the second, and that gain is counted. One that runs out of steps may have up to 50 meV left. The size correction (after Kumagai and Oba) uses a static permittivity of 14.7 to 16.7 by axis. Of two sites it is on the one that is lowest at a charge of 0, by 0.54 eV in PBEsol. Its other charges were started only there, and on another site its levels may differ.", "VASP then ran HSE06 on one of the defect's structures and on the perfect cell, with the atoms held. Those are the states that were stable in r²SCAN or might become so, and the hybrid hasn't tested any other charge. The valence-band top is the perfect cell's highest level, moved by r²SCAN's step from its k-point to the true top, and the gap of 1.3 eV is HSE06's by our DFT code."], "caution": "Some of these results are doubtful; see the notes after them.", "values": {"host_band_gap_eV": 1.34, "stable_charges": null, "transition_levels": [{"charges": "0/-1", "above_valence_band_eV": null, "below_conduction_band_eV": null}, {"charges": "-1/-2", "above_valence_band_eV": null, "below_conduction_band_eV": null}]}, "structure": {"cell": {"a": 7.509, "c": 8.347}, "sites": [["Ba", "2a", 0, 0, 0], ["Ba", "2c", 0, 0.5, 0.0302], ["Si", "4e", 0.1671, 0.5, 0.6136], ["Si", "4e", 0.3347, 0.5, 0.3704], ["P", "8f", 0.2382, 0.257, 0.7578]], "relaxed_in": "r²SCAN", "starting_structure": "a guess, made by putting other elements into another crystal's structure, and relaxing or resizing it with learned potentials"}, "ground_state": {"method": "r²SCAN", "program": "our DFT code", "energy_above_hull_meV_per_atom": 0, "magnetic_order": "none"}, "notes_on_the_results": {"notes": ["As the Fermi level rises through the gap, the defect's charge seems to go from 0 to −1, then −2. (0/−1) isn't settled: at a charge of 0, a further hole may well be held like the one before it, but this method can't show by how much. (−1/−2) isn't settled: at a charge of −1, its hole might trap itself in so polar a crystal, and no distortion that would trap it was calculated. It isn't known whether the defect can turn positive.", "Counting from the valence-band top, the study from r²SCAN's energies, in the same gap, has (0/−1) not settled; (−1/−2) not settled. Not all of that study's levels are settled.", "At a charge of −2, its 8 nearest P (at first 3.32 to 3.40 Å away) move about 0.05 Å outwards, and its 2 nearest Ba (at first 3.76 Å away) move about 0.35 Å inwards.", "The study in r²SCAN has these doubts, which the hybrid hasn't tested. Two or more of the vacancy's holes can bond the anions around it in many ways, and the search began from few of those. In our tests on cations' vacancies a wider one lowered some states by over 1 eV, and changed the stable charges of 25 of 38, mostly by adding a positive one low in the gap. So at the charges that hold that many holes the energy may be too high, and a stable charge or a level may be missing or wrong.", "The remaining notes are on the crystal's structure and ground state.", "At its size, the gap in r²SCAN is typically 20 to 40% too narrow, by our tests, and can be under half the real one."], "on_the_method": {"known_error": "This sort of defect wasn't checked systematically, but donors' levels deeper than 0.1 eV were 0.3 eV from measured ones on average, and anion vacancies' 0.5 eV."}}, "run_times": {"this_property": ["Our DFT code, r²SCAN single point (20 atoms, 3×3×3 k-mesh): 17 s on 4 vCPUs (Intel Xeon).", "Our DFT code, HSE06 single point with band energies (20 atoms, 32 k-points, bands at 2 k-points): 4.5 min on 16 vCPUs (Intel Xeon).", "Our DFT code, r²SCAN single point with band energies (20 atoms, 54 k-points, bands at 4 k-points): 25 s on 4 vCPUs (Intel Xeon).", "Our DFT code, r²SCAN DFPT Γ-point phonons, permittivity and Born charges with their ground state (20 atoms, 48 k-points, further k-points of its own for the field's response): 1.7 min on 16 vCPUs (AMD EPYC).", "pydefect, finite-size charge corrections, 8 runs: 2 to 4 s each on 4 vCPUs, summing to 20 s.", "Its runs, timed or not, include those on the perfect crystal, and the semilocal search for the defect's structures."]}}